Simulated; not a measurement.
{"formula": "Fr2EuCl4", "space_group": "I4/mmm", "property": "band gap", "method": {"name": "HSE06, without phonons or spin–orbit coupling, but for the values that name the coupling", "program": "our DFT code", "known_error": "In our tests on three rock-salt chalcogenides of divalent europium, HSE06's gap was 1 to 1.5 eV narrower than the measured one, and we have no test on its other compounds."}, "notes": ["With divalent europium this gap depends on the code: VASP's is usually about 0.3 eV narrower than our DFT code's.", "That is with the moments along c, and is only an estimate, since a magnet's band edges may be other states in the two methods.", "The remaining notes are on the crystal's structure and ground state.", "Nearly all the compounds of Fr from which the hull is built are copies of like elements' compounds, so a missing competing phase is likelier than usual.", "r²SCAN can make the volume of a compound of divalent Eu 5% too small.", "r²SCAN puts europium's filled 4f states too high, so the real gap may be much wider than r²SCAN's.", "r²SCAN+rVV10 can choose the wrong magnetic order, or give one to a crystal that really has none."], "caution": "The crystal's structure or ground state is in some doubt; see the notes after the results.", "structure": {"cell": {"a": 5.551, "c": 17.573}, "sites": [["Fr", "4e", 0, 0, 0.3578], ["Eu", "2a", 0, 0, 0], ["Cl", "4c", 0, 0.5, 0], ["Cl", "4e", 0, 0, 0.1612]], "relaxed_in": "r²SCAN+rVV10", "starting_structure": "a guess, made by putting other elements into another crystal's structure, with its cell estimated from like compounds, by learned potentials and a fit to DFT's volumes"}, "values": {"band_gap_eV": 2.61, "gap_type": "direct", "valence_top_at": "Γ", "conduction_bottom_at": "Γ", "least_direct_gap_eV": 2.61, "band_gap_with_spin_orbit_eV": 2.31}, "ground_state": {"method": "r²SCAN+rVV10", "program": "our DFT code", "energy_above_hull_meV_per_atom": 17, "band_gap_eV": 0.66, "band_gap_with_spin_orbit_eV": 0.37, "magnetic_order": "ferromagnetic", "kind_of_order_is_decided_in_this_method": false}, "notes_on_the_results": {"notes": ["Both edges belong to the majority spin.", "The gap with spin–orbit coupling is HSE06's, less the 0.30 eV that the coupling takes from the gap in r²SCAN+rVV10 on this structure.", "The remaining notes are on the crystal's structure and ground state.", "The magnetic order is undecided, since the lowest states are too close to rank with confidence."]}, "run_times": {"this_property": ["Our DFT code, HSE06 single point with band energies (7 atoms, 32 k-points, bands at 2 k-points, spin-polarised): 38 s on 16 vCPUs (Intel Xeon)."]}}